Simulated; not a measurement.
{"formula": "Sb", "space_group": "R-3m", "property": "the elastic constants, and the bulk, shear and Young's moduli", "method": {"name": "small strains, starting from the crystal as relaxed in r²SCAN+D3", "program": "our DFT code", "run_in": "r²SCAN+D3", "as_run": ["Our DFT code strained the relaxed crystal, in r²SCAN+D3."], "by_quantity": ["bulk modulus: r²SCAN+D3, Hill's mean"], "in_general": "The cell is strained slightly along each independent direction, its atoms are relaxed, and the elastic constants are read from the stresses, in the ground state's own method and magnetic order. The moduli are Hill's means for a dense polycrystal at 0 K. They say how a perfect crystal gives at first, and nothing of when it yields or breaks. Our DFT code, VASP or ABINIT gives the forces and stresses, and our own scripts fit the constants to them. Outside our DFT code they also relax the atoms, and they correct VASP's stress for its cutoff."}, "notes": ["Our DFT code strained the relaxed crystal, in r²SCAN+D3."], "caution": "Some of these results are doubtful; see the notes after them.", "values": {"bulk_modulus_in_GPa": 40, "shear_modulus_in_GPa": 29, "Young's_modulus_in_GPa": 71}, "structure": {"cell": {"a": 4.321, "c": 11.317}, "sites": [["Sb", "6c", 0, 0, 0.2333]], "relaxed_in": "r²SCAN+D3", "starting_structure": "a measured one from the Crystallography Open Database"}, "notes_on_the_results": {"notes": ["Elastic constants in GPa (atoms relaxed under strains of about 2%, x along a and y in the plane of a and b): C₁₁ = 105, C₁₂ = 25.3, C₁₃ = 22.7, C₃₃ = 42.2, C₄₄ = 38.9, C₁₄ = −23.5.", "A polycrystal, by Hill's mean: bulk modulus 39.9 GPa, shear modulus 29.3 GPa, Young's modulus 70.6 GPa, Poisson's ratio 0.21. The crystal is so anisotropic that the mean is only a rough guide, since Reuss's and Voigt's bounds put the shear modulus between 23.0 and 35.6 GPa."]}, "run_times": {"this_calculation": ["Our DFT code, r²SCAN+D3 relaxation in a fixed cell for the elastic constants, 4 runs (2 atoms, 19×19×19 k-mesh): from 36 s (4 steps) to 2.0 min (5 steps) on 16 vCPUs, summing to 5.3 min."]}}